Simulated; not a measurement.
{"material": "amorphous Sc₀.₅Zr₀.₅O₁.₅N₀.₁₇ on GaN", "family": "amorphous insulators on GaN and silicon carbide", "design": {"channel": "GaN", "host": "Sc", "guest": "Zr", "share": 0.5, "nitrogen": 0.1}, "what": "one cell of amorphous Sc₀.₅Zr₀.₅O₁.₅N₀.₁₇", "formula": "Sc19Zr19N7O56", "method": "Quenched from the melt with the learned potential PET-MAD, which also gave the vibrations, and relaxed with its cell in r²SCAN (our DFT code). The gap with vibrations is from one snapshot, so its difference from the gap at rest is noisy. A gap is at Γ. It passes over one filled level for every 20 anions, and up to as many empty ones that are spread over fewer than ten atoms. The optical permittivity is from r²SCAN in VASP.", "check_against_measurements": {"summary": "Barriers for holes were compared with 18 photoemission values from three groups, mostly of simple oxides on GaN. A change of insulator within one group's values was 0.63 eV off, against 1.03 eV for predicting no change, but among the metal oxides alone it was hardly better than predicting no change. Barriers for electrons failed the same check (1.6 eV off, no better than no change), and oxynitrides, the interface's own dipole and the other properties are unchecked.", "properties": {"barrier for holes": {"bar": "missed, with an error in a change of 0.63 eV, where 0.5 was allowed and predicting no change gives 1.03", "least_change_taken_as_resolved": "0.65 eV"}}, "failed": {"barrier for electrons": "an error in a change of 1.63 eV, against a bar of 0.50 and 1.60 for predicting no change"}}, "known_limit": "Against 12 measured cases on GaN and SiC, ten of this method's conduction edges were within about 0.8 eV, as often high as low. MgO's was about 3 eV too low, and that of an oxide of Al and Ti 1.5 eV too high. So a change in the barrier for electrons between insulators was no better than predicting none.", "caveats": ["By our own rule, a cell is partly crystallised if its cations' strongest Bragg peak is over half a perfect crystal's. Glassy ones have 0.15 to 0.4 of it, and some lie between.", "The hybrid's gaps of these glasses can miss those of real films by about 2 eV either way. Silica's is 9.9 eV against a measured 8.9 (Afanas'ev and Stesmans, 2000), and MgO's barriers on GaN are 2.3 eV for holes and 0.1 for electrons, against a measured 1.2 and 2.8 (Supardan and colleagues, 2019)."], "quench_ps": 14.4, "partly_crystallised": false, "density_g_cm3": 4.378, "optical_permittivity_zz": 4.495, "gap_ev": {"r2scan": 3.51, "hse06": 4.432, "dielectric_dependent_pbe0": 4.954, "dielectric_dependent_pbe0_with_vibrations": 4.727}, "cations": {"Sc": {"anions_around": 5.947, "median_bond_angstrom": 2.126}, "Zr": {"anions_around": 6.158, "median_bond_angstrom": 2.13}}, "largest_force_left_ev_angstrom": 0.047, "structure_from_learned_potential": {"lattice_angstrom": [[11.058, 0.0, 0.0], [0.0, 11.058, 0.0], [0.0, 0.0, 11.058]], "sites_fractional": [["O", 0.6597, 0.0356, 0.0705], ["Sc", 0.2835, 0.2576, 0.2018], ["Sc", 0.0926, 0.0634, 0.3181], ["Sc", 0.7664, 0.7099, 0.0141], ["O", 0.3161, 0.8804, 0.1134], ["O", 0.4875, 0.629, 0.4063], ["O", 0.8675, 0.0715, 0.2455], ["Sc", 0.953, 0.9603, 0.0846], ["Sc", 0.0159, 0.7955, 0.8335], ["Zr", 0.5233, 0.7288, 0.7537], ["O", 0.1014, 0.8941, 0.985], ["O", 0.532, 0.0361, 0.6004], ["Sc", 0.0428, 0.2552, 0.028], ["Zr", 0.0032, 0.5305, 0.0396], ["O", 0.3837, 0.0786, 0.9311], ["O", 0.5173, 0.4981, 0.0892], ["O", 0.0899, 0.2099, 0.8312], ["O", 0.9526, 0.3863, 0.908], ["Zr", 0.2409, 0.8862, 0.6177], ["N", 0.0572, 0.6349, 0.1889], ["Zr", 0.1758, 0.7605, 0.1089], ["Sc", 0.696, 0.1167, 0.6443], ["O", 0.2325, 0.2213, 0.0245], ["O", 0.6022, 0.7455, 0.1161], ["N", 0.2764, 0.0939, 0.7055], ["Zr", 0.2861, 0.2453, 0.8532], ["O", 0.9541, 0.794, 0.4451], ["Zr", 0.5788, 0.9027, 0.4808], ["O", 0.1089, 0.2976, 0.6056], ["Sc", 0.7866, 0.3783, 0.5829], ["N", 0.6487, 0.5056, 0.2966], ["O", 0.9002, 0.3322, 0.1353], ["Zr", 0.7283, 0.9883, 0.89], ["O", 0.7098, 0.268, 0.2737], ["O", 0.9242, 0.4878, 0.6408], ["O", 0.0663, 0.098, 0.1172], ["O", 0.1273, 0.4089, 0.1141], ["Sc", 0.2335, 0.0279, 0.0493], ["O", 0.3808, 0.8361, 0.4831], ["O", 0.2668, 0.0667, 0.2313], ["N", 0.6284, 0.1357, 0.8229], ["Zr", 0.2572, 0.6054, 0.7988], ["Zr", 0.8119, 0.1545, 0.4016], ["O", 0.5802, 0.89, 0.8439], ["O", 0.1563, 0.6359, 0.9674], ["O", 0.5076, 0.944, 0.3095], ["Sc", 0.0553, 0.4005, 0.7471], ["O", 0.1686, 0.7439, 0.5307], ["O", 0.4497, 0.3171, 0.8904], ["Sc", 0.53, 0.1763, 0.9982], ["O", 0.06, 0.8756, 0.2228], ["N", 0.1511, 0.5253, 0.4287], ["Zr", 0.6672, 0.6246, 0.4426], ["O", 0.2245, 0.417, 0.8281], ["O", 0.458, 0.2162, 0.1583], ["O", 0.1856, 0.7761, 0.7702], ["O", 0.9173, 0.6387, 0.9027], ["O", 0.0563, 0.946, 0.6745], ["O", 0.699, 0.5374, 0.5979], ["Sc", 0.8049, 0.5979, 0.7492], ["O", 0.8685, 0.5848, 0.3905], ["O", 0.1428, 0.242, 0.3275], ["O", 0.8265, 0.8318, 0.1565], ["O", 0.3738, 0.6336, 0.6464], ["O", 0.6124, 0.7613, 0.5945], ["Sc", 0.5426, 0.365, 0.2145], ["Zr", 0.0995, 0.1274, 0.6702], ["Zr", 0.3163, 0.646, 0.4693], ["Zr", 0.7889, 0.2855, 0.8706], ["O", 0.6899, 0.79, 0.361], ["Sc", 0.5504, 0.4676, 0.9187], ["Zr", 0.8154, 0.4397, 0.2682], ["O", 0.3605, 0.4154, 0.2609], ["Sc", 0.652, 0.8905, 0.2013], ["O", 0.8626, 0.8672, 0.9372], ["Sc", 0.7788, 0.1849, 0.1286], ["O", 0.1219, 0.563, 0.686], ["O", 0.8437, 0.2454, 0.7021], ["Sc", 0.2052, 0.5226, 0.2488], ["O", 0.9763, 0.0882, 0.4893], ["O", 0.8915, 0.3386, 0.4217], ["Sc", 0.0755, 0.3536, 0.4428], ["N", 0.7453, 0.001, 0.4867], ["O", 0.6714, 0.667, 0.8561], ["O", 0.8077, 0.9843, 0.7213], ["O", 0.8656, 0.1317, 0.9685], ["O", 0.9121, 0.7412, 0.6738], ["O", 0.3934, 0.8613, 0.7251], ["Zr", 0.0221, 0.6288, 0.5399], ["O", 0.6666, 0.3006, 0.0226], ["O", 0.8376, 0.5798, 0.129], ["O", 0.71, 0.436, 0.8144], ["Zr", 0.8971, 0.9185, 0.5696], ["Zr", 0.4594, 0.0246, 0.7686], ["Sc", 0.4955, 0.628, 0.2135], ["N", 0.3012, 0.6959, 0.262], ["O", 0.6897, 0.2432, 0.5168], ["Zr", 0.3275, 0.9045, 0.3087], ["O", 0.202, 0.9751, 0.4388], ["O", 0.4361, 0.603, 0.8643], ["Zr", 0.9256, 0.7324, 0.2738]]}, "structure_after_r2scan": {"lattice_angstrom": [[10.983, -0.211, 0.129], [-0.211, 11.131, -0.04], [0.129, -0.04, 11.117]], "sites_fractional": [["O", 0.6532, 0.0308, 0.0621], ["Sc", 0.2999, 0.2657, 0.1984], ["Sc", 0.1099, 0.067, 0.3194], ["Sc", 0.7198, 0.667, 0.0393], ["O", 0.3137, 0.8832, 0.1171], ["O", 0.4829, 0.6226, 0.4046], ["O", 0.8227, 0.0415, 0.2364], ["Sc", 0.9499, 0.9536, 0.0882], ["Sc", 0.009, 0.7821, 0.8521], ["Zr", 0.5146, 0.739, 0.7536], ["O", 0.1045, 0.895, 0.9926], ["O", 0.5393, 0.0292, 0.6027], ["Sc", 0.0412, 0.2568, 0.0325], ["Zr", 0.9919, 0.5308, 0.0393], ["O", 0.3821, 0.0794, 0.9356], ["O", 0.5787, 0.5247, 0.0687], ["O", 0.0936, 0.2126, 0.8407], ["O", 0.9501, 0.3861, 0.9125], ["Zr", 0.24, 0.8792, 0.6102], ["N", 0.0515, 0.6335, 0.193], ["Zr", 0.1684, 0.7649, 0.1147], ["Sc", 0.7055, 0.1123, 0.6449], ["O", 0.2331, 0.2247, 0.0331], ["O", 0.5865, 0.7504, 0.1335], ["N", 0.2932, 0.123, 0.7137], ["Zr", 0.2914, 0.2593, 0.8622], ["O", 0.9512, 0.7893, 0.4473], ["Zr", 0.5846, 0.8966, 0.4815], ["O", 0.1077, 0.2969, 0.609], ["Sc", 0.784, 0.3765, 0.5811], ["N", 0.6503, 0.4929, 0.3054], ["O", 0.9066, 0.3235, 0.1468], ["Zr", 0.7346, 0.9865, 0.8881], ["O", 0.7138, 0.2643, 0.2741], ["O", 0.9174, 0.4893, 0.6468], ["O", 0.0588, 0.0979, 0.1299], ["O", 0.1242, 0.4195, 0.1025], ["Sc", 0.2345, 0.0302, 0.0526], ["O", 0.3847, 0.8333, 0.479], ["O", 0.2781, 0.0708, 0.2281], ["N", 0.6338, 0.139, 0.8249], ["Zr", 0.2459, 0.6129, 0.7964], ["Zr", 0.8111, 0.1457, 0.3956], ["O", 0.5805, 0.8939, 0.8387], ["O", 0.1343, 0.6503, 0.9608], ["O", 0.5223, 0.9483, 0.3136], ["Sc", 0.0494, 0.3995, 0.7484], ["O", 0.1638, 0.7409, 0.525], ["O", 0.4565, 0.3236, 0.9039], ["Sc", 0.5327, 0.1668, 0.0024], ["O", 0.0503, 0.8722, 0.2253], ["N", 0.1525, 0.5205, 0.4254], ["Zr", 0.663, 0.6169, 0.444], ["O", 0.2232, 0.4233, 0.8275], ["O", 0.4686, 0.2212, 0.163], ["O", 0.172, 0.7795, 0.7623], ["O", 0.895, 0.6349, 0.9111], ["O", 0.0714, 0.9594, 0.6496], ["O", 0.692, 0.5309, 0.5979], ["Sc", 0.7956, 0.5982, 0.7529], ["O", 0.8676, 0.5793, 0.3998], ["O", 0.1625, 0.2498, 0.3257], ["O", 0.8226, 0.8085, 0.1428], ["O", 0.3649, 0.6451, 0.6455], ["O", 0.6105, 0.7572, 0.5956], ["Sc", 0.5694, 0.3718, 0.1835], ["Zr", 0.1161, 0.1342, 0.6817], ["Zr", 0.3102, 0.6435, 0.4667], ["Zr", 0.7812, 0.2829, 0.8699], ["O", 0.6993, 0.7834, 0.3625], ["Sc", 0.546, 0.4863, 0.8997], ["Zr", 0.8217, 0.4301, 0.2794], ["O", 0.3764, 0.4434, 0.2179], ["Sc", 0.6668, 0.8974, 0.2031], ["O", 0.8752, 0.8858, 0.9298], ["Sc", 0.777, 0.1782, 0.1275], ["O", 0.1193, 0.5588, 0.6809], ["O", 0.8452, 0.2526, 0.7017], ["Sc", 0.1982, 0.5248, 0.2415], ["O", 0.9785, 0.0875, 0.4599], ["O", 0.8971, 0.3337, 0.4248], ["Sc", 0.0818, 0.3475, 0.445], ["N", 0.7526, 0.9953, 0.4903], ["O", 0.653, 0.6607, 0.855], ["O", 0.8187, 0.9892, 0.719], ["O", 0.8648, 0.1401, 0.9673], ["O", 0.9147, 0.7395, 0.6787], ["O", 0.3854, 0.8708, 0.7272], ["Zr", 0.0121, 0.6271, 0.5416], ["O", 0.6707, 0.2938, 0.0329], ["O", 0.8326, 0.5636, 0.1405], ["O", 0.7076, 0.4351, 0.8174], ["Zr", 0.904, 0.919, 0.567], ["Zr", 0.4588, 0.0325, 0.7684], ["Sc", 0.4788, 0.6167, 0.2184], ["N", 0.3004, 0.6966, 0.2611], ["O", 0.6956, 0.2324, 0.5155], ["Zr", 0.3406, 0.9074, 0.305], ["O", 0.2152, 0.9725, 0.4316], ["O", 0.4201, 0.6134, 0.8647], ["Zr", 0.9154, 0.7291, 0.2762]]}, "run_times": ["r²SCAN and HSE06 on the channel's crystal in our DFT code (4 atoms): 11 s on 16 vCPUs (Intel Xeon).", "melt, quench and vibrations of the glass with PET-MAD, 6 runs (101 atoms): 1,483 to 1,825 s each on 4 vCPUs (AMD EPYC, Intel Xeon).", "r²SCAN relaxation of the glass in our DFT code, 6 runs (101 atoms): 149 to 513 s each on 16 vCPUs (AMD EPYC, Intel Xeon).", "levels of the glass in our DFT code, once with HSE06 and twice with dielectric-dependent PBE0, 6 runs (101 atoms): 210 to 530 s each on 16 vCPUs (AMD EPYC, Intel Xeon).", "melt and quench of the insulator on the channel with PET-MAD, 10 runs (283 atoms): 1,057 to 1,893 s each on 16 vCPUs (AMD EPYC, Intel Xeon).", "r²SCAN relaxation of the stack in our DFT code, 10 runs (373 atoms): 391 to 630 s each on 16 vCPUs (AMD EPYC, Intel Xeon)."]}